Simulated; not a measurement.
{"formula": "FrFeF3", "space_group": "C2/m", "property": "electric field gradients and quadrupole couplings", "method": {"name": "r²SCAN+U (U = 2.5 eV on Fe)", "program": "dft", "known_error": "In our tests on 74 crystals, none a known magnet or with a U, 83 quadrupole couplings lay typically 10% from the measured ones, but small ones can be far off, and in four salts with nearly degenerate d orbitals Fe's Mössbauer splittings were mostly 1.6 to 3 times too large."}, "notes": ["The gradients are for atoms at rest. Vzz is the tensor's principal value of largest size. A site's number counts its element's sites in the structure's order.", "We haven't compared a gradient at Fr1 and Fr2 with measurement, so the known error doesn't cover it.", "The gradients are those of the magnetic state, whose order, uneven filling of the orbitals or slight distortion can give a site a gradient or an asymmetry that the structure's symmetry forbids. Where it makes a site's atoms differ, the largest is given.", "The values leave out spin–orbit coupling.", "The remaining notes are on the crystal's structure and ground state.", "Nearly all the compounds of Fr from which the hull is built are copies of like elements' compounds, so a missing competing phase is likelier than usual.", "In our tests on five chlorides and bromides, the gap in r²SCAN with a U was up to 1.5 eV too narrow. We have tested no fluoride, whose gap may be several eV too narrow.", "r²SCAN+U can choose the wrong magnetic order, or give one to a crystal that really has none.", "With a U, an order of the d orbitals can distort a crystal far more than it really does."], "caution": "The crystal's structure or ground state is in some doubt; see the notes after the results.", "structure": {"cell": {"a": 11.022, "b": 6.376, "c": 8.592, "beta": 117.67}, "sites": [["Fr", "2a", 0, 0, 0], ["Fr", "4i", 0.214, 0, 0.6406], ["Fe", "2d", 0, 0.5, 0.5], ["Fe", "4i", 0.3781, 0, 0.1321], ["F", "2b", 0, 0.5, 0], ["F", "4e", 0.25, 0.25, 0], ["F", "4i", 0.3004, 0, 0.3248], ["F", "8j", 0.0097, 0.2865, 0.3157]], "relaxed_in": "r²SCAN+U (U = 2.5 eV on Fe)", "starting_structure": "a guess, made by putting other elements into another crystal's structure, with its cell estimated from like compounds, by learned potentials and a fit to DFT's volumes"}, "values": {"sites": {"Fr1": {"Vzz_1e21_V_per_m2": 1.63, "asymmetry": 0.22}, "Fr2": {"Vzz_1e21_V_per_m2": 5.2, "asymmetry": 0.35}, "Fe1": {"Vzz_1e21_V_per_m2": 16.4, "asymmetry": 0.17}, "Fe2": {"Vzz_1e21_V_per_m2": 19.8, "asymmetry": 0.33}, "F1": {"Vzz_1e21_V_per_m2": 8.75, "asymmetry": 0.26, "Vzz_axis": "towards a neighbouring Fe"}, "F2": {"Vzz_1e21_V_per_m2": 9.01, "asymmetry": 0.08, "Vzz_axis": "towards a neighbouring Fe"}, "F3": {"Vzz_1e21_V_per_m2": -4.03, "asymmetry": 0.39, "Vzz_axis": "along b"}, "F4": {"Vzz_1e21_V_per_m2": -4.55, "asymmetry": 0.25, "Vzz_axis": "at 87° to its shortest bond (to Fe)"}}}, "ground_state": {"method": "r²SCAN+U", "program": "dft", "energy_above_hull_meV_per_atom": 0, "magnetic_order": "antiferromagnetic"}, "notes_on_the_results": {"notes": ["By Löwdin's projections, F1's p orbital along the axis of Vzz holds 1.86 electrons, and the two across it 1.96 each on average; F2's p orbital along the axis of Vzz holds 1.86 electrons, and the two across it 1.96 each on average; F4's p orbital along the axis of Vzz holds 1.96 electrons, and the two across it 1.91 each on average. These counts move charge from anions to cations, so they compare only between sites with like neighbours, and to about 0.03 electron. In our tests an imbalance of under 0.2 electron followed the gradient poorly.", "The remaining notes are on the crystal's structure and ground state.", "The crystal's relaxation began in space group R-3m with 15 atoms in the primitive cell, and didn't keep that symmetry.", "The electrons with a U may settle in several states, and this is the lowest that a search found in this cell."]}, "run_times": {"this_property": ["r²SCAN+U single point with electric field gradients (30 atoms, 84 k-points, spin-polarised): 96 s on 16 vCPUs (Intel Xeon).", "r²SCAN+U single point (30 atoms, 84 k-points, spin-polarised): 54 s on 16 vCPUs (AMD EPYC).", "Together these used 40 vCPU-minutes."]}}